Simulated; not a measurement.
{"formula": "YCu3Co4O12", "space_group": "Im-3", "property": "electric field gradients and quadrupole couplings", "method": {"name": "r²SCAN+U (U = 3 eV on Cu and 2.3 eV on Co)", "program": "dft", "known_error": "In our tests on 74 crystals, none a known magnet or with a U, 83 quadrupole couplings lay typically 10% from the measured ones, but small ones can be far off, and in four salts with nearly degenerate d orbitals Fe's Mössbauer splittings were mostly 1.6 to 3 times too large."}, "notes": ["The gradients are for atoms at rest. Vzz is the tensor's principal value of largest size. A coupling is the size of eQVzz/h, for the isotope's tabulated quadrupole moment Q (Stone, IAEA, INDC(NDS)-0833, 2021).", "The remaining notes are on the crystal's structure and ground state.", "In a compound of low-spin Fe, Co or Ni without moments, the gap in r²SCAN+U can be too wide as well as too narrow."], "values": {"sites": {"Y": {"Vzz_1e21_V_per_m2": 0.0}, "Cu": {"Vzz_1e21_V_per_m2": -12.7, "asymmetry": 0.25, "Vzz_axis": "along ⟨100⟩", "isotope": "63Cu", "quadrupole_coupling_size_MHz": 67.7, "highest_NQR_line_MHz": 34.2}, "Co": {"Vzz_1e21_V_per_m2": -2.59, "asymmetry": 0.0, "isotope": "59Co", "quadrupole_coupling_size_MHz": 26.3, "highest_NQR_line_MHz": 5.64}, "O": {"Vzz_1e21_V_per_m2": -13.4, "asymmetry": 0.09, "isotope": "17O", "quadrupole_coupling_size_MHz": 8.28, "highest_NQR_line_MHz": 2.48}}}, "structure": {"cell": {"a": 7.092}, "sites": [["Y", "2a", 0, 0, 0], ["Cu", "6b", 0, 0.5, 0.5], ["Co", "8c", 0.25, 0.25, 0.25], ["O", "24g", 0, 0.1733, 0.3045]], "relaxed_in": "r²SCAN+U (U = 3 eV on Cu and 2.3 eV on Co)", "starting_structure": "a calculated one from the Materials Project"}, "ground_state": {"method": "r²SCAN+U", "program": "dft", "energy_above_hull_meV_per_atom": 36, "magnetic_order": "none"}, "notes_on_the_results": {"notes": ["By Löwdin's projections, Cu's d orbitals hold 9.21 electrons, and dxy + dx²−y² − (dxz + dyz)/2 − dz² is −0.69, with z along the axis of Vzz. These counts move charge from anions to cations, so they compare only between sites with like neighbours, and to about 0.03 electron. A positive imbalance makes Vzz more positive, but uneven p orbitals, which aren't counted, often outweigh it."]}, "run_times": {"this_property": ["r²SCAN+U single point with electric field gradients (20 atoms, 6×6×6 k-mesh): 19 s on 4 vCPUs (AMD EPYC).", "r²SCAN+U single point (20 atoms, 6×6×6 k-mesh): 22 s on 4 vCPUs (AMD EPYC).", "Together these used 2.7 vCPU-minutes."]}}